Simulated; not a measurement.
{"material": "amorphous Si₀.₇P₀.₃O₂.₁₅ on 4H-SiC", "family": "amorphous insulators on GaN and silicon carbide", "design": {"channel": "4H-SiC", "host": "Si", "guest": "P", "share": 0.3, "nitrogen": 0}, "what": "one periodic stack of amorphous Si₀.₇P₀.₃O₂.₁₅ and 4H-SiC(0001), with two interfaces", "formula": "C120H24O83P10Si143", "method": "Quenched from the melt with the learned potential PET-MAD, and partly relaxed in r²SCAN with the channel's inner planes held. The barriers use this stack's line-up, HSE06 edges for the channel, and dielectric-dependent PBE0 edges for the vibrating glass. The channel is two mirrored halves, whose backs are capped with hydrogen and face each other across a gap.", "check_against_measurements": {"summary": "Barriers for holes were compared with 18 photoemission values from three groups, mostly of simple oxides on GaN. A change of insulator within one group's values was 0.63 eV off, against 1.03 eV for predicting no change, but among the metal oxides alone it was hardly better than predicting no change. Barriers for electrons failed the same check (1.6 eV off, no better than no change), and oxynitrides, the interface's own dipole and the other properties are unchecked.", "properties": {"barrier for holes": {"bar": "missed, with an error in a change of 0.63 eV, where 0.5 was allowed and predicting no change gives 1.03", "least_change_taken_as_resolved": "0.65 eV"}}, "failed": {"barrier for electrons": "an error in a change of 1.63 eV, against a bar of 0.50 and 1.60 for predicting no change"}}, "known_limit": "Against 12 measured cases on GaN and SiC, ten of this method's conduction edges were within about 0.8 eV, as often high as low. MgO's was about 3 eV too low, and that of an oxide of Al and Ti 1.5 eV too high. So a change in the barrier for electrons between insulators was no better than predicting none.", "caveats": ["By our own rule, a cell is partly crystallised if its cations' strongest Bragg peak is over half a perfect crystal's. Glassy ones have 0.15 to 0.4 of it, and some lie between.", "The hybrid's gaps of these glasses can miss those of real films by about 2 eV either way. Silica's is 9.9 eV against a measured 8.9 (Afanas'ev and Stesmans, 2000), and MgO's barriers on GaN are 2.3 eV for holes and 0.1 for electrons, against a measured 1.2 and 2.8 (Supardan and colleagues, 2019)."], "against_photoemission": "This very pair wasn't compared. In the check's SiO₂ on 4H-SiC, the insulator's conduction edge over the channel's valence edge is 0.13 eV above one group's measured value, and the barrier for holes is 0.88 eV above one group's measured value. This design may miss by another amount.", "quench_ps": 13.8, "partly_crystallised": false, "strongest_bragg_peak_of_the_cations": 0.226, "barriers_ev": {"electrons": 2.727, "holes": 3.509}, "r2scan_gap_at_one_k_point_ev": 2.118, "largest_force_left_ev_angstrom": 0.102, "structure_from_learned_potential": {"lattice_angstrom": [[9.228, 5.328, 0.0], [-9.228, 5.328, 0.0], [0.0, 0.0, 45.57]], "sites_fractional": [["Si", 0.9998, 0.5015, 0.5996], ["Si", 0.1674, 0.8321, 0.6008], ["Si", 0.0057, 0.0026, 0.6002], ["Si", 0.1653, 0.3299, 0.5986], ["Si", 0.329, 0.6548, 0.6044], ["Si", 0.3398, 0.1785, 0.6038], ["Si", 0.5088, 0.5025, 0.6005], ["Si", 0.6827, 0.8415, 0.6055], ["Si", 0.5099, 0.0025, 0.6037], ["Si", 0.6682, 0.3277, 0.6016], ["Si", 0.8378, 0.6661, 0.5992], ["Si", 0.8312, 0.1692, 0.6009], ["C", 0.1707, 0.6668, 0.5877], ["C", 0.337, 0.0036, 0.5913], ["C", 0.1714, 0.1666, 0.5869], ["C", 0.3371, 0.4982, 0.5875], ["C", 0.5026, 0.828, 0.5921], ["C", 0.5054, 0.3349, 0.5873], ["C", 0.6735, 0.6726, 0.5885], ["C", 0.8382, 0.0041, 0.5877], ["C", 0.6662, 0.1649, 0.5857], ["C", 0.8325, 0.4974, 0.5867], ["C", 0.0034, 0.8339, 0.5865], ["C", 0.9998, 0.3356, 0.5869], ["Si", 0.168, 0.6668, 0.5461], ["Si", 0.3344, 0.0014, 0.5474], ["Si", 0.1679, 0.1665, 0.5458], ["Si", 0.3343, 0.5003, 0.5461], ["Si", 0.5008, 0.8321, 0.548], ["Si", 0.5006, 0.333, 0.5462], ["Si", 0.6678, 0.6685, 0.5464], ["Si", 0.8333, 0.0003, 0.5464], ["Si", 0.6662, 0.1662, 0.5457], ["Si", 0.8326, 0.4988, 0.5456], ["Si", 0.0006, 0.8335, 0.5455], ["Si", 0.9992, 0.3336, 0.5457], ["C", 0.1667, 0.5, 0.5324], ["C", 0.3333, 0.8333, 0.5324], ["C", 0.1667, 1.0, 0.5324], ["C", 0.3333, 0.3333, 0.5324], ["C", 0.5, 0.6667, 0.5324], ["C", 0.5, 0.1667, 0.5324], ["C", 0.6667, 0.5, 0.5324], ["C", 0.8333, 0.8333, 0.5324], ["C", 0.6667, 1.0, 0.5324], ["C", 0.8333, 0.3333, 0.5324], ["C", 0.0, 0.6667, 0.5324], ["C", 0.0, 0.1667, 0.5324], ["Si", 0.1667, 0.5, 0.4909], ["Si", 0.3333, 0.8333, 0.4909], ["Si", 0.1667, 1.0, 0.4909], ["Si", 0.3333, 0.3333, 0.4909], ["Si", 0.5, 0.6667, 0.4909], ["Si", 0.5, 0.1667, 0.4909], ["Si", 0.6667, 0.5, 0.4909], ["Si", 0.8333, 0.8333, 0.4909], ["Si", 0.6667, 1.0, 0.4909], ["Si", 0.8333, 0.3333, 0.4909], ["Si", 0.0, 0.6667, 0.4909], ["Si", 0.0, 0.1667, 0.4909], ["C", 0.1667, 0.6667, 0.477], ["C", 0.3333, 0.0, 0.477], ["C", 0.1667, 0.1667, 0.477], ["C", 0.3333, 0.5, 0.477], ["C", 0.5, 0.8333, 0.477], ["C", 0.5, 0.3333, 0.477], ["C", 0.6667, 0.6667, 0.477], ["C", 0.8333, 0.0, 0.477], ["C", 0.6667, 0.1667, 0.477], ["C", 0.8333, 0.5, 0.477], ["C", 0.0, 0.8333, 0.477], ["C", 0.0, 0.3333, 0.477], ["Si", 0.1667, 0.6667, 0.4356], ["Si", 0.3333, 0.0, 0.4356], ["Si", 0.1667, 0.1667, 0.4356], ["Si", 0.3333, 0.5, 0.4356], ["Si", 0.5, 0.8333, 0.4356], ["Si", 0.5, 0.3333, 0.4356], ["Si", 0.6667, 0.6667, 0.4356], ["Si", 0.8333, 0.0, 0.4356], ["Si", 0.6667, 0.1667, 0.4356], ["Si", 0.8333, 0.5, 0.4356], ["Si", 0.0, 0.8333, 0.4356], ["Si", 0.0, 0.3333, 0.4356], ["C", 1.0, 0.5, 0.4219], ["C", 0.1667, 0.8333, 0.4219], ["C", 0.0, 0.0, 0.4219], ["C", 0.1667, 0.3333, 0.4219], ["C", 0.3333, 0.6667, 0.4219], ["C", 0.3333, 0.1667, 0.4219], ["C", 0.5, 0.5, 0.4219], ["C", 0.6667, 0.8333, 0.4219], ["C", 0.5, 1.0, 0.4219], ["C", 0.6667, 0.3333, 0.4219], ["C", 0.8333, 0.6667, 0.4219], ["C", 0.8333, 0.1667, 0.4219], ["Si", 1.0, 0.5, 0.3804], ["Si", 0.1667, 0.8333, 0.3804], ["Si", 0.0, 0.0, 0.3804], ["Si", 0.1667, 0.3333, 0.3804], ["Si", 0.3333, 0.6667, 0.3804], ["Si", 0.3333, 0.1667, 0.3804], ["Si", 0.5, 0.5, 0.3804], ["Si", 0.6667, 0.8333, 0.3804], ["Si", 0.5, 1.0, 0.3804], ["Si", 0.6667, 0.3333, 0.3804], ["Si", 0.8333, 0.6667, 0.3804], ["Si", 0.8333, 0.1667, 0.3804], ["C", 0.1667, 0.6667, 0.3665], ["C", 0.3333, 0.0, 0.3665], ["C", 0.1667, 0.1667, 0.3665], ["C", 0.3333, 0.5, 0.3665], ["C", 0.5, 0.8333, 0.3665], ["C", 0.5, 0.3333, 0.3665], ["C", 0.6667, 0.6667, 0.3665], ["C", 0.8333, 0.0, 0.3665], ["C", 0.6667, 0.1667, 0.3665], ["C", 0.8333, 0.5, 0.3665], ["C", 0.0, 0.8333, 0.3665], ["C", 0.0, 0.3333, 0.3665], ["H", 0.1667, 0.6667, 0.343], ["H", 0.3333, 0.0, 0.343], ["H", 0.1667, 0.1667, 0.343], ["H", 0.3333, 0.5, 0.343], ["H", 0.5, 0.8333, 0.343], ["H", 0.5, 0.3333, 0.343], ["H", 0.6667, 0.6667, 0.343], ["H", 0.8333, 0.0, 0.343], ["H", 0.6667, 0.1667, 0.343], ["H", 0.8333, 0.5, 0.343], ["H", 0.0, 0.8333, 0.343], ["H", 0.0, 0.3333, 0.343], ["Si", 0.0006, 0.503, 0.0014], ["Si", 0.1654, 0.8437, 0.9999], ["Si", 0.9987, 0.0065, 0.0021], ["Si", 0.1644, 0.3391, 0.0016], ["Si", 0.3326, 0.6693, 0.0006], ["Si", 0.3334, 0.1725, 0.0032], ["Si", 0.4994, 0.5048, 0.0025], ["Si", 0.6667, 0.8365, 0.0011], ["Si", 0.4979, 0.001, 0.9966], ["Si", 0.6685, 0.3358, 0.9984], ["Si", 0.8269, 0.6691, 0.9999], ["Si", 0.8317, 0.1712, 0.9969], ["C", 0.1673, 0.6759, 0.0134], ["C", 0.3342, 0.0036, 0.0133], ["C", 0.166, 0.1719, 0.015], ["C", 0.3323, 0.5036, 0.0152], ["C", 0.499, 0.8375, 0.0126], ["C", 0.5018, 0.3369, 0.0136], ["C", 0.666, 0.6704, 0.0159], ["C", 0.8325, 0.0038, 0.0135], ["C", 0.6618, 0.1668, 0.0122], ["C", 0.8327, 0.5039, 0.0128], ["C", 0.997, 0.8362, 0.0133], ["C", 0.9978, 0.3359, 0.0148], ["Si", 0.1669, 0.6687, 0.0552], ["Si", 0.3342, 0.0001, 0.0552], ["Si", 0.1662, 0.1679, 0.0561], ["Si", 0.333, 0.5008, 0.0559], ["Si", 0.4999, 0.8346, 0.0548], ["Si", 0.5009, 0.3338, 0.0554], ["Si", 0.6669, 0.6675, 0.0562], ["Si", 0.8332, 0.0011, 0.0551], ["Si", 0.6656, 0.1663, 0.0541], ["Si", 0.8329, 0.5001, 0.0549], ["Si", 0.9991, 0.8331, 0.0553], ["Si", 0.999, 0.3332, 0.0554], ["C", 0.1667, 0.5, 0.0689], ["C", 0.3333, 0.8333, 0.0689], ["C", 0.1667, 1.0, 0.0689], ["C", 0.3333, 0.3333, 0.0689], ["C", 0.5, 0.6667, 0.0689], ["C", 0.5, 0.1667, 0.0689], ["C", 0.6667, 0.5, 0.0689], ["C", 0.8333, 0.8333, 0.0689], ["C", 0.6667, 1.0, 0.0689], ["C", 0.8333, 0.3333, 0.0689], ["C", 0.0, 0.6667, 0.0689], ["C", 0.0, 0.1667, 0.0689], ["Si", 0.1667, 0.5, 0.1105], ["Si", 0.3333, 0.8333, 0.1105], ["Si", 0.1667, 1.0, 0.1105], ["Si", 0.3333, 0.3333, 0.1105], ["Si", 0.5, 0.6667, 0.1105], ["Si", 0.5, 0.1667, 0.1105], ["Si", 0.6667, 0.5, 0.1105], ["Si", 0.8333, 0.8333, 0.1105], ["Si", 0.6667, 1.0, 0.1105], ["Si", 0.8333, 0.3333, 0.1105], ["Si", 0.0, 0.6667, 0.1105], ["Si", 0.0, 0.1667, 0.1105], ["C", 0.1667, 0.6667, 0.1243], ["C", 0.3333, 0.0, 0.1243], ["C", 0.1667, 0.1667, 0.1243], ["C", 0.3333, 0.5, 0.1243], ["C", 0.5, 0.8333, 0.1243], ["C", 0.5, 0.3333, 0.1243], ["C", 0.6667, 0.6667, 0.1243], ["C", 0.8333, 0.0, 0.1243], ["C", 0.6667, 0.1667, 0.1243], ["C", 0.8333, 0.5, 0.1243], ["C", 0.0, 0.8333, 0.1243], ["C", 0.0, 0.3333, 0.1243], ["Si", 0.1667, 0.6667, 0.1658], ["Si", 0.3333, 0.0, 0.1658], ["Si", 0.1667, 0.1667, 0.1658], ["Si", 0.3333, 0.5, 0.1658], ["Si", 0.5, 0.8333, 0.1658], ["Si", 0.5, 0.3333, 0.1658], ["Si", 0.6667, 0.6667, 0.1658], ["Si", 0.8333, 0.0, 0.1658], ["Si", 0.6667, 0.1667, 0.1658], ["Si", 0.8333, 0.5, 0.1658], ["Si", 0.0, 0.8333, 0.1658], ["Si", 0.0, 0.3333, 0.1658], ["C", 1.0, 0.5, 0.1795], ["C", 0.1667, 0.8333, 0.1795], ["C", 0.0, 0.0, 0.1795], ["C", 0.1667, 0.3333, 0.1795], ["C", 0.3333, 0.6667, 0.1795], ["C", 0.3333, 0.1667, 0.1795], ["C", 0.5, 0.5, 0.1795], ["C", 0.6667, 0.8333, 0.1795], ["C", 0.5, 1.0, 0.1795], ["C", 0.6667, 0.3333, 0.1795], ["C", 0.8333, 0.6667, 0.1795], ["C", 0.8333, 0.1667, 0.1795], ["Si", 1.0, 0.5, 0.221], ["Si", 0.1667, 0.8333, 0.221], ["Si", 0.0, 0.0, 0.221], ["Si", 0.1667, 0.3333, 0.221], ["Si", 0.3333, 0.6667, 0.221], ["Si", 0.3333, 0.1667, 0.221], ["Si", 0.5, 0.5, 0.221], ["Si", 0.6667, 0.8333, 0.221], ["Si", 0.5, 1.0, 0.221], ["Si", 0.6667, 0.3333, 0.221], ["Si", 0.8333, 0.6667, 0.221], ["Si", 0.8333, 0.1667, 0.221], ["C", 0.1667, 0.6667, 0.2348], ["C", 0.3333, 0.0, 0.2348], ["C", 0.1667, 0.1667, 0.2348], ["C", 0.3333, 0.5, 0.2348], ["C", 0.5, 0.8333, 0.2348], ["C", 0.5, 0.3333, 0.2348], ["C", 0.6667, 0.6667, 0.2348], ["C", 0.8333, 0.0, 0.2348], ["C", 0.6667, 0.1667, 0.2348], ["C", 0.8333, 0.5, 0.2348], ["C", 0.0, 0.8333, 0.2348], ["C", 0.0, 0.3333, 0.2348], ["H", 0.1667, 0.6667, 0.2583], ["H", 0.3333, 0.0, 0.2583], ["H", 0.1667, 0.1667, 0.2583], ["H", 0.3333, 0.5, 0.2583], ["H", 0.5, 0.8333, 0.2583], ["H", 0.5, 0.3333, 0.2583], ["H", 0.6667, 0.6667, 0.2583], ["H", 0.8333, 0.0, 0.2583], ["H", 0.6667, 0.1667, 0.2583], ["H", 0.8333, 0.5, 0.2583], ["H", 0.0, 0.8333, 0.2583], ["H", 0.0, 0.3333, 0.2583], ["Si", 0.6496, 0.6678, 0.9526], ["O", 0.0551, 0.6515, 0.8923], ["O", 0.0072, 0.0663, 0.8615], ["O", 0.7317, 0.8627, 0.6409], ["P", 0.3331, 0.7676, 0.8288], ["Si", 0.6006, 0.3703, 0.7613], ["O", 0.5592, 0.1726, 0.919], ["O", 0.652, 0.4404, 0.9102], ["O", 0.2743, 0.9834, 0.759], ["O", 0.5284, 0.3657, 0.6852], ["O", 0.8326, 0.1133, 0.887], ["O", 0.1782, 0.4437, 0.8181], ["O", 0.4118, 0.9284, 0.8238], ["O", 0.7956, 0.2472, 0.6845], ["P", 0.1712, 0.035, 0.953], ["O", 0.7107, 0.3621, 0.7854], ["O", 0.0688, 0.9714, 0.7255], ["O", 0.851, 0.8299, 0.7693], ["O", 0.1349, 0.799, 0.6372], ["Si", 0.6914, 0.3337, 0.9277], ["O", 0.1709, 0.3615, 0.9657], ["O", 0.3809, 0.3735, 0.9081], ["O", 0.9521, 0.2141, 0.8354], ["O", 0.6479, 0.8774, 0.8596], ["O", 0.6183, 0.0991, 0.862], ["O", 0.4526, 0.4117, 0.826], ["O", 0.762, 0.0683, 0.7573], ["P", 0.9951, 0.6619, 0.6489], ["O", 0.9314, 0.4513, 0.8229], ["P", 0.6702, 0.9986, 0.8779], ["Si", 0.3981, 0.2539, 0.8102], ["O", 0.5348, 0.854, 0.7788], ["O", 0.7868, 0.9617, 0.8041], ["O", 0.6606, 0.8149, 0.9654], ["O", 0.2715, 0.1614, 0.8687], ["O", 0.9972, 0.3698, 0.8734], ["Si", 0.9426, 0.2453, 0.69], ["O", 0.3112, 0.1614, 0.9666], ["O", 0.9985, 0.9283, 0.8167], ["O", 0.2711, 0.7408, 0.8596], ["O", 0.9022, 0.8397, 0.6827], ["O", 0.6748, 0.3478, 0.9629], ["O", 0.6677, 0.1019, 0.8043], ["Si", 0.1913, 0.808, 0.8817], ["P", 0.225, 0.9919, 0.7292], ["O", 0.2252, 0.6877, 0.8027], ["O", 0.8144, 0.1772, 0.6357], ["P", 0.9201, 0.9516, 0.7919], ["O", 0.5145, 0.5216, 0.9671], ["O", 0.2893, 0.6061, 0.6398], ["O", 0.1404, 0.897, 0.8607], ["O", 0.9152, 0.6918, 0.7307], ["O", 0.8001, 0.6725, 0.964], ["O", 0.3325, 0.5448, 0.7714], ["Si", 0.0092, 0.4798, 0.8995], ["O", 0.9947, 0.5256, 0.6364], ["Si", 0.6723, 0.1759, 0.6567], ["Si", 0.2135, 0.4487, 0.6579], ["Si", 0.5546, 0.0887, 0.8291], ["O", 0.3179, 0.9044, 0.9069], ["Si", 0.2424, 0.2234, 0.8976], ["O", 0.4986, 0.1985, 0.8264], ["O", 0.7203, 0.491, 0.8356], ["O", 0.6003, 0.2841, 0.7328], ["O", 0.9687, 0.3111, 0.7804], ["O", 0.861, 0.6633, 0.6355], ["O", 0.0304, 0.0229, 0.9653], ["O", 0.6564, 0.6716, 0.8163], ["O", 0.2322, 0.1395, 0.8168], ["Si", 0.8863, 0.9485, 0.6603], ["Si", 0.8174, 0.4881, 0.8076], ["O", 0.6057, 0.6506, 0.9187], ["Si", 0.5477, 0.4997, 0.9007], ["P", 0.9844, 0.2039, 0.8699], ["Si", 0.5039, 0.224, 0.7031], ["O", 0.1505, 0.5055, 0.9183], ["O", 0.471, 0.978, 0.9602], ["Si", 0.8318, 0.6719, 0.7604], ["O", 0.8277, 0.1706, 0.9629], ["O", 0.1843, 0.0778, 0.9209], ["P", 0.673, 0.9823, 0.7844], ["O", 0.5756, 0.5594, 0.8675], ["O", 0.665, 0.5434, 0.7567], ["O", 0.5264, 0.505, 0.6359], ["O", 0.8563, 0.393, 0.9169], ["O", 0.1871, 0.8615, 0.707], ["O", 0.5464, 0.023, 0.6381], ["O", 0.3523, 0.2218, 0.639], ["Si", 0.478, 0.9997, 0.9243], ["O", 0.312, 0.6466, 0.9649], ["O", 0.1661, 0.8911, 0.9622], ["Si", 0.1343, 0.0408, 0.8454], ["Si", 0.0006, 0.3532, 0.8143], ["O", 0.4076, 0.6732, 0.825], ["Si", 0.007, 0.8087, 0.7048], ["Si", 0.4338, 0.3729, 0.6589], ["O", 0.3329, 0.1362, 0.7128], ["Si", 0.9377, 0.1848, 0.757], ["O", 0.0134, 0.9994, 0.6356], ["O", 0.5408, 0.1286, 0.6825], ["O", 0.0798, 0.4016, 0.6799], ["O", 0.9823, 0.2449, 0.7252], ["O", 0.989, 0.6609, 0.6814], ["O", 0.5878, 0.9543, 0.9078], ["P", 0.2902, 0.5737, 0.7993], ["O", 0.1497, 0.321, 0.6336], ["O", 0.4409, 0.2921, 0.7764], ["O", 0.0268, 0.5101, 0.9661], ["O", 0.0087, 0.0954, 0.7741], ["P", 0.6049, 0.544, 0.8346], ["O", 0.6686, 0.3111, 0.6372], ["O", 0.9011, 0.6349, 0.7889], ["Si", 0.1657, 0.5025, 0.9527], ["O", 0.3315, 0.4243, 0.6751], ["O", 0.1072, 0.2545, 0.8952], ["O", 0.9215, 0.0912, 0.6788]]}, "structure_after_r2scan": {"lattice_angstrom": [[9.228, 5.328, 0.0], [-9.228, 5.328, 0.0], [0.0, 0.0, 45.57]], "sites_fractional": [["Si", 0.9982, 0.4991, 0.5991], ["Si", 0.1653, 0.8299, 0.6008], ["Si", 0.0036, 0.0001, 0.5999], ["Si", 0.1636, 0.328, 0.5986], ["Si", 0.3265, 0.6522, 0.6043], ["Si", 0.3378, 0.1762, 0.6035], ["Si", 0.5064, 0.4999, 0.6003], ["Si", 0.68, 0.8387, 0.605], ["Si", 0.5083, 0.0, 0.6033], ["Si", 0.6665, 0.3257, 0.6012], ["Si", 0.8356, 0.6637, 0.5989], ["Si", 0.8304, 0.1674, 0.6007], ["C", 0.1693, 0.6654, 0.5876], ["C", 0.3355, 0.0014, 0.5915], ["C", 0.1694, 0.1647, 0.5868], ["C", 0.3354, 0.4962, 0.5875], ["C", 0.5002, 0.8255, 0.5919], ["C", 0.5039, 0.333, 0.5871], ["C", 0.6712, 0.6699, 0.5884], ["C", 0.8366, 0.0022, 0.5876], ["C", 0.6651, 0.163, 0.5856], ["C", 0.8311, 0.4955, 0.5865], ["C", 0.0018, 0.8321, 0.5864], ["C", 0.9989, 0.3337, 0.5867], ["Si", 0.1678, 0.6665, 0.5462], ["Si", 0.334, 0.0009, 0.5475], ["Si", 0.1676, 0.1662, 0.5459], ["Si", 0.334, 0.4999, 0.5462], ["Si", 0.5002, 0.8314, 0.548], ["Si", 0.5004, 0.3326, 0.5462], ["Si", 0.6675, 0.668, 0.5464], ["Si", 0.8331, 0.0001, 0.5464], ["Si", 0.6661, 0.1659, 0.5456], ["Si", 0.8322, 0.4983, 0.5456], ["Si", 0.0004, 0.8332, 0.5456], ["Si", 0.999, 0.3333, 0.5457], ["C", 0.1667, 0.5, 0.5324], ["C", 0.3333, 0.8333, 0.5324], ["C", 0.1667, 1.0, 0.5324], ["C", 0.3333, 0.3333, 0.5324], ["C", 0.5, 0.6667, 0.5324], ["C", 0.5, 0.1667, 0.5324], ["C", 0.6667, 0.5, 0.5324], ["C", 0.8333, 0.8333, 0.5324], ["C", 0.6667, 1.0, 0.5324], ["C", 0.8333, 0.3333, 0.5324], ["C", 0.0, 0.6667, 0.5324], ["C", 0.0, 0.1667, 0.5324], ["Si", 0.1667, 0.5, 0.4909], ["Si", 0.3333, 0.8333, 0.4909], ["Si", 0.1667, 1.0, 0.4909], ["Si", 0.3333, 0.3333, 0.4909], ["Si", 0.5, 0.6667, 0.4909], ["Si", 0.5, 0.1667, 0.4909], ["Si", 0.6667, 0.5, 0.4909], ["Si", 0.8333, 0.8333, 0.4909], ["Si", 0.6667, 1.0, 0.4909], ["Si", 0.8333, 0.3333, 0.4909], ["Si", 0.0, 0.6667, 0.4909], ["Si", 0.0, 0.1667, 0.4909], ["C", 0.1667, 0.6667, 0.477], ["C", 0.3333, 0.0, 0.477], ["C", 0.1667, 0.1667, 0.477], ["C", 0.3333, 0.5, 0.477], ["C", 0.5, 0.8333, 0.477], ["C", 0.5, 0.3333, 0.477], ["C", 0.6667, 0.6667, 0.477], ["C", 0.8333, 0.0, 0.477], ["C", 0.6667, 0.1667, 0.477], ["C", 0.8333, 0.5, 0.477], ["C", 0.0, 0.8333, 0.477], ["C", 0.0, 0.3333, 0.477], ["Si", 0.1667, 0.6667, 0.4356], ["Si", 0.3333, 0.0, 0.4356], ["Si", 0.1667, 0.1667, 0.4356], ["Si", 0.3333, 0.5, 0.4356], ["Si", 0.5, 0.8333, 0.4356], ["Si", 0.5, 0.3333, 0.4356], ["Si", 0.6667, 0.6667, 0.4356], ["Si", 0.8333, 0.0, 0.4356], ["Si", 0.6667, 0.1667, 0.4356], ["Si", 0.8333, 0.5, 0.4356], ["Si", 0.0, 0.8333, 0.4356], ["Si", 0.0, 0.3333, 0.4356], ["C", 1.0, 0.5, 0.4219], ["C", 0.1667, 0.8333, 0.4219], ["C", 0.0, 0.0, 0.4219], ["C", 0.1667, 0.3333, 0.4219], ["C", 0.3333, 0.6667, 0.4219], ["C", 0.3333, 0.1667, 0.4219], ["C", 0.5, 0.5, 0.4219], ["C", 0.6667, 0.8333, 0.4219], ["C", 0.5, 1.0, 0.4219], ["C", 0.6667, 0.3333, 0.4219], ["C", 0.8333, 0.6667, 0.4219], ["C", 0.8333, 0.1667, 0.4219], ["Si", 1.0, 0.5, 0.3804], ["Si", 0.1667, 0.8333, 0.3804], ["Si", 0.0, 0.0, 0.3804], ["Si", 0.1667, 0.3333, 0.3804], ["Si", 0.3333, 0.6667, 0.3804], ["Si", 0.3333, 0.1667, 0.3804], ["Si", 0.5, 0.5, 0.3804], ["Si", 0.6667, 0.8333, 0.3804], ["Si", 0.5, 1.0, 0.3804], ["Si", 0.6667, 0.3333, 0.3804], ["Si", 0.8333, 0.6667, 0.3804], ["Si", 0.8333, 0.1667, 0.3804], ["C", 0.1667, 0.6667, 0.3665], ["C", 0.3333, 0.0, 0.3665], ["C", 0.1667, 0.1667, 0.3665], ["C", 0.3333, 0.5, 0.3665], ["C", 0.5, 0.8333, 0.3665], ["C", 0.5, 0.3333, 0.3665], ["C", 0.6667, 0.6667, 0.3665], ["C", 0.8333, 0.0, 0.3665], ["C", 0.6667, 0.1667, 0.3665], ["C", 0.8333, 0.5, 0.3665], ["C", 0.0, 0.8333, 0.3665], ["C", 0.0, 0.3333, 0.3665], ["H", 0.1667, 0.6667, 0.343], ["H", 0.3333, 0.0, 0.343], ["H", 0.1667, 0.1667, 0.343], ["H", 0.3333, 0.5, 0.343], ["H", 0.5, 0.8333, 0.343], ["H", 0.5, 0.3333, 0.343], ["H", 0.6667, 0.6667, 0.343], ["H", 0.8333, 0.0, 0.343], ["H", 0.6667, 0.1667, 0.343], ["H", 0.8333, 0.5, 0.343], ["H", 0.0, 0.8333, 0.343], ["H", 0.0, 0.3333, 0.343], ["Si", 0.9999, 0.5007, 0.0009], ["Si", 0.1646, 0.8408, 1.0], ["Si", 0.9979, 0.0043, 0.0018], ["Si", 0.1636, 0.3364, 0.0015], ["Si", 0.3317, 0.6666, 0.0002], ["Si", 0.3326, 0.1705, 0.003], ["Si", 0.4983, 0.5024, 0.0023], ["Si", 0.6657, 0.8341, 0.0005], ["Si", 0.4967, 0.9982, 0.9971], ["Si", 0.6671, 0.3332, 0.9985], ["Si", 0.8266, 0.6669, 0.9998], ["Si", 0.8294, 0.1684, 0.9967], ["C", 0.1666, 0.6737, 0.0132], ["C", 0.3333, 0.0018, 0.0134], ["C", 0.1652, 0.1699, 0.0149], ["C", 0.3318, 0.5015, 0.015], ["C", 0.4983, 0.8348, 0.0125], ["C", 0.5008, 0.3351, 0.0135], ["C", 0.6651, 0.6684, 0.0156], ["C", 0.8316, 0.0018, 0.0131], ["C", 0.6611, 0.1651, 0.0123], ["C", 0.8322, 0.5018, 0.0125], ["C", 0.9963, 0.8341, 0.0131], ["C", 0.9966, 0.3335, 0.0145], ["Si", 0.1669, 0.6685, 0.0551], ["Si", 0.3341, 0.9998, 0.0552], ["Si", 0.1659, 0.1676, 0.056], ["Si", 0.333, 0.5005, 0.0558], ["Si", 0.4998, 0.8338, 0.0547], ["Si", 0.5006, 0.3333, 0.0554], ["Si", 0.6667, 0.6672, 0.056], ["Si", 0.833, 0.0005, 0.0549], ["Si", 0.6654, 0.1659, 0.0541], ["Si", 0.8329, 0.4998, 0.0548], ["Si", 0.9988, 0.8326, 0.0552], ["Si", 0.9986, 0.3327, 0.0552], ["C", 0.1667, 0.5, 0.0689], ["C", 0.3333, 0.8333, 0.0689], ["C", 0.1667, 1.0, 0.0689], ["C", 0.3333, 0.3333, 0.0689], ["C", 0.5, 0.6667, 0.0689], ["C", 0.5, 0.1667, 0.0689], ["C", 0.6667, 0.5, 0.0689], ["C", 0.8333, 0.8333, 0.0689], ["C", 0.6667, 1.0, 0.0689], ["C", 0.8333, 0.3333, 0.0689], ["C", 0.0, 0.6667, 0.0689], ["C", 0.0, 0.1667, 0.0689], ["Si", 0.1667, 0.5, 0.1105], ["Si", 0.3333, 0.8333, 0.1105], ["Si", 0.1667, 1.0, 0.1105], ["Si", 0.3333, 0.3333, 0.1105], ["Si", 0.5, 0.6667, 0.1105], ["Si", 0.5, 0.1667, 0.1105], ["Si", 0.6667, 0.5, 0.1105], ["Si", 0.8333, 0.8333, 0.1105], ["Si", 0.6667, 1.0, 0.1105], ["Si", 0.8333, 0.3333, 0.1105], ["Si", 0.0, 0.6667, 0.1105], ["Si", 0.0, 0.1667, 0.1105], ["C", 0.1667, 0.6667, 0.1243], ["C", 0.3333, 0.0, 0.1243], ["C", 0.1667, 0.1667, 0.1243], ["C", 0.3333, 0.5, 0.1243], ["C", 0.5, 0.8333, 0.1243], ["C", 0.5, 0.3333, 0.1243], ["C", 0.6667, 0.6667, 0.1243], ["C", 0.8333, 0.0, 0.1243], ["C", 0.6667, 0.1667, 0.1243], ["C", 0.8333, 0.5, 0.1243], ["C", 0.0, 0.8333, 0.1243], ["C", 0.0, 0.3333, 0.1243], ["Si", 0.1667, 0.6667, 0.1658], ["Si", 0.3333, 0.0, 0.1658], ["Si", 0.1667, 0.1667, 0.1658], ["Si", 0.3333, 0.5, 0.1658], ["Si", 0.5, 0.8333, 0.1658], ["Si", 0.5, 0.3333, 0.1658], ["Si", 0.6667, 0.6667, 0.1658], ["Si", 0.8333, 0.0, 0.1658], ["Si", 0.6667, 0.1667, 0.1658], ["Si", 0.8333, 0.5, 0.1658], ["Si", 0.0, 0.8333, 0.1658], ["Si", 0.0, 0.3333, 0.1658], ["C", 1.0, 0.5, 0.1795], ["C", 0.1667, 0.8333, 0.1795], ["C", 0.0, 0.0, 0.1795], ["C", 0.1667, 0.3333, 0.1795], ["C", 0.3333, 0.6667, 0.1795], ["C", 0.3333, 0.1667, 0.1795], ["C", 0.5, 0.5, 0.1795], ["C", 0.6667, 0.8333, 0.1795], ["C", 0.5, 1.0, 0.1795], ["C", 0.6667, 0.3333, 0.1795], ["C", 0.8333, 0.6667, 0.1795], ["C", 0.8333, 0.1667, 0.1795], ["Si", 1.0, 0.5, 0.221], ["Si", 0.1667, 0.8333, 0.221], ["Si", 0.0, 0.0, 0.221], ["Si", 0.1667, 0.3333, 0.221], ["Si", 0.3333, 0.6667, 0.221], ["Si", 0.3333, 0.1667, 0.221], ["Si", 0.5, 0.5, 0.221], ["Si", 0.6667, 0.8333, 0.221], ["Si", 0.5, 1.0, 0.221], ["Si", 0.6667, 0.3333, 0.221], ["Si", 0.8333, 0.6667, 0.221], ["Si", 0.8333, 0.1667, 0.221], ["C", 0.1667, 0.6667, 0.2348], ["C", 0.3333, 0.0, 0.2348], ["C", 0.1667, 0.1667, 0.2348], ["C", 0.3333, 0.5, 0.2348], ["C", 0.5, 0.8333, 0.2348], ["C", 0.5, 0.3333, 0.2348], ["C", 0.6667, 0.6667, 0.2348], ["C", 0.8333, 0.0, 0.2348], ["C", 0.6667, 0.1667, 0.2348], ["C", 0.8333, 0.5, 0.2348], ["C", 0.0, 0.8333, 0.2348], ["C", 0.0, 0.3333, 0.2348], ["H", 0.1667, 0.6667, 0.2583], ["H", 0.3333, 0.0, 0.2583], ["H", 0.1667, 0.1667, 0.2583], ["H", 0.3333, 0.5, 0.2583], ["H", 0.5, 0.8333, 0.2583], ["H", 0.5, 0.3333, 0.2583], ["H", 0.6667, 0.6667, 0.2583], ["H", 0.8333, 0.0, 0.2583], ["H", 0.6667, 0.1667, 0.2583], ["H", 0.8333, 0.5, 0.2583], ["H", 0.0, 0.8333, 0.2583], ["H", 0.0, 0.3333, 0.2583], ["Si", 0.6498, 0.6629, 0.9524], ["O", 0.0496, 0.6345, 0.8923], ["O", 0.0053, 0.048, 0.862], ["O", 0.7289, 0.8575, 0.6404], ["P", 0.3367, 0.7557, 0.8305], ["Si", 0.5946, 0.3527, 0.7613], ["O", 0.5537, 0.1616, 0.9191], ["O", 0.6558, 0.4293, 0.9093], ["O", 0.2747, 0.972, 0.7572], ["O", 0.5222, 0.3599, 0.6853], ["O", 0.8338, 0.0949, 0.8874], ["O", 0.1792, 0.4349, 0.8183], ["O", 0.4137, 0.9174, 0.8273], ["O", 0.7893, 0.2375, 0.6847], ["P", 0.1705, 0.03, 0.9531], ["O", 0.7076, 0.3427, 0.7844], ["O", 0.0628, 0.9586, 0.726], ["O", 0.8441, 0.8107, 0.7699], ["O", 0.1299, 0.7939, 0.6371], ["Si", 0.6891, 0.3214, 0.9282], ["O", 0.1689, 0.3561, 0.9656], ["O", 0.3851, 0.3627, 0.907], ["O", 0.9607, 0.2015, 0.8356], ["O", 0.6352, 0.8661, 0.8603], ["O", 0.6236, 0.0958, 0.8641], ["O", 0.4477, 0.3957, 0.8269], ["O", 0.7563, 0.0537, 0.7589], ["P", 0.9909, 0.6561, 0.6486], ["O", 0.9267, 0.4325, 0.8224], ["P", 0.6691, 0.989, 0.8793], ["Si", 0.395, 0.2381, 0.8111], ["O", 0.5295, 0.8446, 0.7812], ["O", 0.7837, 0.9439, 0.805], ["O", 0.6584, 0.8099, 0.9647], ["O", 0.2728, 0.145, 0.8686], ["O", 0.9901, 0.3514, 0.8737], ["Si", 0.9362, 0.2354, 0.6901], ["O", 0.3098, 0.1578, 0.9662], ["O", 0.9955, 0.9106, 0.8167], ["O", 0.2674, 0.7226, 0.8606], ["O", 0.8997, 0.833, 0.6822], ["O", 0.6696, 0.3411, 0.9629], ["O", 0.671, 0.0895, 0.8071], ["Si", 0.1881, 0.7911, 0.8824], ["P", 0.2202, 0.9816, 0.7282], ["O", 0.233, 0.6819, 0.8035], ["O", 0.8144, 0.1769, 0.6355], ["P", 0.9154, 0.933, 0.7922], ["O", 0.5132, 0.5181, 0.9667], ["O", 0.2837, 0.6004, 0.6396], ["O", 0.138, 0.8793, 0.8609], ["O", 0.907, 0.6787, 0.7299], ["O", 0.8003, 0.6691, 0.9638], ["O", 0.3377, 0.5361, 0.7722], ["Si", 0.0045, 0.4628, 0.8998], ["O", 0.9917, 0.521, 0.636], ["Si", 0.6699, 0.1719, 0.6561], ["Si", 0.2085, 0.4443, 0.6581], ["Si", 0.5563, 0.0786, 0.8313], ["O", 0.3172, 0.8905, 0.9071], ["Si", 0.2466, 0.2119, 0.8971], ["O", 0.4983, 0.1858, 0.827], ["O", 0.7157, 0.4732, 0.8344], ["O", 0.59, 0.2686, 0.7323], ["O", 0.9709, 0.2956, 0.7808], ["O", 0.8578, 0.6587, 0.6352], ["O", 0.0302, 0.02, 0.9649], ["O", 0.6503, 0.6529, 0.8153], ["O", 0.2289, 0.1215, 0.8171], ["Si", 0.8821, 0.941, 0.6599], ["Si", 0.8137, 0.4692, 0.8066], ["O", 0.6109, 0.6418, 0.9182], ["Si", 0.5524, 0.4904, 0.9006], ["P", 0.9849, 0.1883, 0.8701], ["Si", 0.4957, 0.2154, 0.7022], ["O", 0.1487, 0.4925, 0.918], ["O", 0.4662, 0.9698, 0.9608], ["Si", 0.8266, 0.6545, 0.7601], ["O", 0.8205, 0.1656, 0.9626], ["O", 0.1839, 0.0668, 0.9206], ["P", 0.6707, 0.9694, 0.7865], ["O", 0.5799, 0.5482, 0.8672], ["O", 0.6598, 0.5261, 0.7568], ["O", 0.5228, 0.5011, 0.6358], ["O", 0.8524, 0.3748, 0.9172], ["O", 0.1812, 0.8532, 0.7055], ["O", 0.548, 0.0184, 0.6375], ["O", 0.3488, 0.2194, 0.6387], ["Si", 0.4755, 0.9892, 0.9252], ["O", 0.3106, 0.6419, 0.9643], ["O", 0.1648, 0.8863, 0.962], ["Si", 0.1323, 0.0234, 0.846], ["Si", 0.0024, 0.3398, 0.8146], ["O", 0.409, 0.6599, 0.8265], ["Si", 0.0005, 0.7975, 0.7043], ["Si", 0.4297, 0.3697, 0.6587], ["O", 0.3236, 0.1266, 0.7115], ["Si", 0.9329, 0.1679, 0.7574], ["O", 0.0098, 0.9949, 0.6354], ["O", 0.535, 0.1237, 0.6812], ["O", 0.0737, 0.3919, 0.6803], ["O", 0.9723, 0.2286, 0.7255], ["O", 0.9824, 0.6511, 0.6811], ["O", 0.5897, 0.947, 0.9095], ["P", 0.2944, 0.5651, 0.8], ["O", 0.1466, 0.3181, 0.6336], ["O", 0.4375, 0.2768, 0.7773], ["O", 0.0266, 0.5066, 0.9656], ["O", 0.0019, 0.0754, 0.7741], ["P", 0.6023, 0.528, 0.8343], ["O", 0.6658, 0.3073, 0.6368], ["O", 0.8988, 0.6154, 0.7878], ["Si", 0.1648, 0.497, 0.9525], ["O", 0.3275, 0.4209, 0.6751], ["O", 0.1139, 0.2462, 0.8935], ["O", 0.9157, 0.0824, 0.6786]]}, "definitions": "The barrier for holes is the channel's valence edge less the insulator's, and that for electrons is the insulator's conduction edge less the channel's. By our own rule, the glass's valence edge passes over one filled level for every 20 anions, which in oxides usually puts it 0.2 to 0.7 eV under the highest, and with nitrogen can put it further. Its conduction edge passes over up to as many empty levels that are spread over fewer than ten atoms.", "run_times": ["r²SCAN and HSE06 on the channel's crystal (8 atoms): 8 s on 16 vCPUs (Intel Xeon).", "melt, quench and vibrations of the glass with PET-MAD, 6 runs (107 atoms): 1,689 to 2,292 s each on 4 vCPUs (AMD EPYC).", "r²SCAN relaxation of the glass in the DFT code, 6 runs (107 atoms): 137 to 376 s each on 16 vCPUs (AMD EPYC).", "levels of the glass in the DFT code, once with HSE06 and twice with dielectric-dependent PBE0, 6 runs (107 atoms): 205 to 397 s each on 16 vCPUs (AMD EPYC, Intel Xeon).", "melt and quench of the insulator on the channel with PET-MAD, 10 runs (284 atoms): 713 to 10,045 s each on 16 vCPUs (AMD EPYC, Intel Xeon).", "r²SCAN relaxation of the stack in the DFT code, 10 runs (380 atoms): 140 to 341 s each on 16 vCPUs (AMD EPYC, Intel Xeon)."]}